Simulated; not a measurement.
{"formula": "SrTa2O6", "space_group": "C2/m", "property": "quasiparticle band gap", "method": {"name": "G₀W₀ from r²SCAN, without phonons or spin–orbit coupling, but for the values that name the coupling", "program": "dft", "known_error": "In our tests on 47 oxides of early transition metals, G₀W₀ from r²SCAN was nearly always too wide: by 0.3 eV on average against ten band gaps, and by 1.2 against 37 edges of absorption. With Ti, V or Cr that is probably partly because our basis is incomplete."}, "notes": ["For the gap with spin–orbit coupling, each band edge is moved as the coupling moves it in r²SCAN.", "Excitons absorb light below this gap: by some tens of meV in a covalent semiconductor, by up to several tenths of an eV in an oxide, and by 1 to 4 eV where molecular ions or separate groups, such as NO₂⁻ or VO₄³⁻, hold them.", "The DFT code gives the quasiparticle levels, and our own scripts extrapolate them in plane waves and k-points and interpolate them onto a denser mesh of k-points.", "Coordinates of k are in the reciprocal axes of the conventional cell."], "caution": "Some of these results are doubtful; see the notes after them.", "structure": {"cell": {"a": 9.982, "b": 3.864, "c": 7.558, "beta": 114.86}, "sites": [["Sr", "2a", 0, 0, 0], ["Ta", "4i", 0.1762, 0, 0.6171], ["O", "4i", 0.0129, 0, 0.6752], ["O", "4i", 0.3005, 0, 0.4363], ["O", "4i", 0.3258, 0, 0.8604]], "relaxed_in": "r²SCAN", "starting_structure": "a calculated one from the Alexandria database"}, "values": {"band_gap_eV": 6.71, "gap_type": "direct, or nearly so", "valence_top_at": "zone-boundary point k = (1, 0, 0)", "conduction_bottom_at": "zone-boundary point k = (1, 0, 0)", "least_direct_gap_eV": 6.71, "numerical_error_eV": 0.08, "quasiparticle_weight_at_valence_top": 0.77, "quasiparticle_weight_at_conduction_bottom": 0.82, "gap_between_the_same_states_in_r²SCAN_eV": 4.7, "gap_between_the_same_states_with_bare_exchange_eV": 15.1, "band_gap_with_spin_orbit_eV": 6.7, "least_direct_gap_with_spin_orbit_eV": 6.7}, "measured": ["Measured on SrTa2O6 (Pnma): band gap 4.4 eV (powder, diffuse-reflection absorption spectroscopy).", "Measured on SrTa2O6 (orthorhombic, Pnma): band gap 4.4 eV.", "Measured on SrTa2O6 (phase not stated): band gap 4.4 eV (powder)."], "ground_state": {"method": "r²SCAN", "program": "dft", "energy_above_hull_meV_per_atom": 54, "band_gap_eV": 4.7, "band_gap_with_spin_orbit_eV": 4.69, "magnetic_order": "none"}, "notes_on_the_results": {"notes": ["Other k-points, in another valley or along a flat band, lie so near an edge in energy that whether the gap is direct is too close to tell. Taken at face value, the valence band is 0.03 eV lower at a point near k = (1, 0.44, −0.5) than at the zone-boundary point k = (1, 0, 0).", "On 48 k-points, with the screening and the empty bands cut off at 100 eV, G₀W₀'s gap is an unconverged 6.37 eV. Extrapolating the mesh, from 24 and 48 points, changes that by −0.01 eV. Extrapolating the basis, by runs with harder PAW files and cutoffs of up to 260 eV on a coarser mesh, and by a remainder that is fitted to higher cutoffs in small cells, changes it by +0.35 eV. The numerical error is about ±0.08 eV, mostly from the basis.", "Spin–orbit coupling changes r²SCAN's gap by under 0.02 eV.", "The remaining notes are on the crystal's structure and ground state.", "The crystal lies 54 meV per atom above another structure of this formula, a measured one (COD 1534928) in space group Pnma."]}, "run_times": {"this_property": ["G₀W₀@r²SCAN quasiparticle energies with their ground state, 6 runs (9 atoms): from 7 s (4 k-points, 336 bands, 100 eV screening cutoff) to 64 s (48 k-points, 336 bands, 100 eV screening cutoff) on 4 vCPUs, summing to 3.3 min.", "r²SCAN single point with band energies (9 atoms, 72 k-points, bands at 11 k-points): 10 s on 4 vCPUs (AMD EPYC).", "r²SCAN+SOC single point with band energies (9 atoms, 72 k-points, with a search for the band edges over many further k-points): 10 s on 16 vCPUs (Intel Xeon).", "Together these used 17 vCPU-minutes."]}}